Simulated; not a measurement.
{"formula": "Ti", "space_group": "P6_3/mmc", "property": "a first look at the mean thermal expansion and, from orthorhombic up, each axis's", "method": {"name": "quasi-harmonic phonons in a learned potential, starting from the crystal as relaxed in r²SCAN", "program": "the learned potential PET-OMat", "settings": {"potential": "PET-OMat"}, "run_in": "PET-OMat", "by_quantity": ["bulk modulus: PET-OMat, Reuss's bound at 300 K, on a structure that the potential relaxed and DFT didn't", "Grüneisen parameter: PET-OMat, quasi-harmonic to first order, on a structure that the potential relaxed and DFT didn't, at 300 K", "heat capacity: PET-OMat, quasi-harmonic to first order, at constant pressure, on a structure that the potential relaxed and DFT didn't, at 300 K", "linear thermal expansion: PET-OMat, quasi-harmonic to first order, on a structure that the potential relaxed and DFT didn't, at 300 K; a mean over directions", "mean linear thermal expansion: PET-OMat, quasi-harmonic to first order, on a structure that the potential relaxed and DFT didn't; a mean over directions"], "in_general": "The potential, not DFT, relaxes the crystal, whose phonons are calculated with it pulled and pushed. Grüneisen's relation gives the expansion, at the volume of 0 K. A potential's phonons can change erratically with strain. Which axis expands most is often wrong. The potential gives the forces and stresses. Our own scripts relax the crystal and take its compliance and force constants by finite differences, phonopy interpolates those, and the scripts sum over the modes.", "caveats": ["This first-order formula was chosen here over the full quasi-harmonic one because it matched measured expansions better, and this crystal may have been among those compared."]}, "values": {"mean_linear_thermal_expansion_at_300_K_by_a_learned_potential_in_10⁻⁶/K": 0.4, "mean_linear_thermal_expansion_from_300_to_1000_K_by_a_learned_potential_in_10⁻⁶/K": 0.6, "mean_Grüneisen_parameter_at_300_K_by_a_learned_potential": 0.04, "thermal_pressure_coefficient_at_300_K_by_a_learned_potential_in_MPa/K": 0.1, "Reuss_bulk_modulus_at_300_K_by_a_learned_potential_in_GPa": "87.1 (and 92.1 at 0 K without vibrations)", "heat_capacity_at_constant_pressure_at_300_K_by_a_learned_potential_in_J/(K·mol_of_atoms)": 23.2, "thermal_expansion_along_a_at_300_K_by_a_learned_potential_in_10⁻⁶/K": -5.6, "thermal_expansion_along_b_at_300_K_by_a_learned_potential_in_10⁻⁶/K": -5.6, "thermal_expansion_along_c_at_300_K_by_a_learned_potential_in_10⁻⁶/K": 12.3}, "structure": {"cell": {"a": 2.936, "c": 4.638}, "sites": [["Ti", "2c", "1/3", "2/3", 0.25]], "relaxed_in": "r²SCAN", "starting_structure": "a measured one from the Crystallography Open Database"}, "notes_on_the_results": {"notes": ["Thermal expansion, quasi-harmonic to first order, in the learned potential PET-OMat, which learned PBE. The potential itself relaxed the crystal, to 17.32 Å³ per atom, and every value here is for that structure, which DFT didn't relax. The phonons are on a dense mesh, with the crystal pulled and pushed a little. The axes are those of its cell in P6_3/mmc, with a = 2.93 and c = 4.66 Å. The values along them are very unsure: the length of our pulls alone can part two equivalent directions by 10 × 10⁻⁶/K, as it did when hcp Zr was treated as orthorhombic. It leaves out electrons, spins, defects, melting and other changes of phase, and any anharmonicity beyond the modes' shift with strain.", "At 300 K the mean linear coefficient is 0.4 × 10⁻⁶/K: −5.6 across c and 12.3 along c. The mean coefficient is −1.1 at 100 K, 0.0 at 200 K, 0.5 at 400 K, 0.6 at 500 K, 0.6 at 700 K, 0.7 at 1000 K and 0.7 at 1300 K, and averages 0.6 from 300 to 1000 K. The modes and the stiffness are kept as at 0 K, so a real crystal's coefficient usually rises further when hot.", "At 300 K the coefficient is the mean Grüneisen parameter, 0.04, times the heat capacity, 2.22 J/(K cm³), over three times the bulk modulus, 89.8 GPa by Reuss's bound, all at the volume that zero-point motion gives at 0 K. The first two multiply to the thermal pressure coefficient, by which the pressure rises at fixed volume: 0.10 MPa/K.", "The lowest third of the modes, at 134 cm⁻¹ on average, have a Grüneisen parameter of −1.65, and add −4.7 × 10⁻⁶/K to the mean coefficient. For the middle third (191 cm⁻¹) those are 0.70 and 1.9, and for the highest (242 cm⁻¹) 1.19 and 3.1.", "Modes with a negative Grüneisen parameter, which stiffen as the crystal swells, take 5.3 × 10⁻⁶/K from the mean coefficient, which is 94% of what the rest adds. They lie at 139 cm⁻¹ on average.", "If the cell were held, the thermal pressure would grow by −0.75 across c and 1.79 along c, in MPa/K. The compliances that turn that into strain, at the volume of 0 K, are S₁₁ + S₁₂ = 4.84, S₁₃ = −1.12 and S₃₃ = 5.96 per TPa.", "Zero-point motion changes the static crystal's volume by +0.13%, and warming to 300 K by a further −0.03%. That takes the bulk modulus from the static crystal's 92.1 GPa to 87.1. The heat capacity at 300 K is 23.2 J/(K·mol of atoms) at constant volume, and 23.2 at constant pressure."], "on_the_method": {"caveats": ["The phonons are on a dense mesh, with the crystal pulled and pushed a little. The axes are those of its cell in P6_3/mmc, with a = 2.93 and c = 4.66 Å. The values along them are very unsure: the length of our pulls alone can part two equivalent directions by 10 × 10⁻⁶/K, as it did when hcp Zr was treated as orthorhombic. It leaves out electrons, spins, defects, melting and other changes of phase, and any anharmonicity beyond the modes' shift with strain."]}}, "run_times": {"this_calculation": ["The learned potential PET-OMat, relaxation (2 atoms): 7 s on 4 vCPUs (Intel Xeon).", "The learned potential PET-OMat, relaxation, and quasi-harmonic phonons in supercells (2-atom unit cell): 21 s on 4 vCPUs (Intel Xeon).", "Together these used 1.9 vCPU-minutes."]}}